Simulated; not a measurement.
{"defect": "a vacancy of O", "place": "3.3 Å into the amorphous GeO₂ from interface 1, Ge(110) under GeO₂", "stack": "GeO₂ on Ge(110)", "series": ["the O vacancy in a stack of GeO₂ on Ge(110), by its depth at interface 1, Ge(110) under GeO₂"], "model": "The clean cell has 202 atoms and is 11.4 × 12.0 Å in the plane. It repeats 16 Å of Ge and 12 Å of amorphous GeO₂, with no vacuum. In the plane the Ge has r²SCAN's lattice constant (a = 5.677 Å). The film is one small, fully bonded network of about 3.7 g/cm³, which stands in for the glass. The channel's atoms with one, two and three bonds to O number 10, 0 and 1 at interface 1, and 10, 0 and 1 at interface 2. The cell is one of 48 networks that were annealed by switching bonds under a model of springs, with four H atoms on chosen sorts of site. The learned potential PET-MAD relaxed the lowest, and r²SCAN chose among eight for a low energy, a clean gap, a small field in the channel and a usual density. The cell was aged until 47 anneals and pushes with PET-MAD proposed nothing that r²SCAN put 0.01 eV lower. r²SCAN then relaxed its atoms and its period. A real interface has many local structures, and this is only one.", "method": "Plane-wave PAW DFT in our DFT code, with waves that fade out about a cutoff of 510 eV and end at 561, the one k-point (¼, ¼, ¼) and 0.01 eV of Gaussian smearing. The meta-GGA r²SCAN and the screened hybrid HSE06 each relaxed all the atoms, at a fixed lattice. The learned potential PET-MAD, which knows no charge, relaxed 48 starts near this site and proposed 16 forms. Rough neutral single points, and then the relaxed states' orbitals, suggested which charges could be stable with the Fermi level between about -1.6 and 1.9 eV on HSE06's scale below. No charge past ±4 was tried, nor past ±2 in a cell that differs from the clean one only by an O atom or an added H. r²SCAN relaxed the likeliest forms, and some that were built by rule, with the charge +2 or 0. In each charge that it held, it also relaxed any new form among the lowest two that another learned potential found from those forms and 32 or more distortions. That search had two rounds, whose starts and forms are counted together, repeats included. The second had more and other distortions, and handed up to twice as many forms to r²SCAN. HSE06 relaxed the lowest of them and further starts, with the charge 0. Each charge's lowest state was then solved again, in every functional, with a free spin and a search for lower electronic states. A charge counts only if it stays at the defect. Its periodic images are removed by this study's own solution of Komsa and Pasquarello's model, with a Gaussian charge and a fitted dipole between layers of calculated permittivity, lined up at the far atoms. As a check, HSE06 relaxed each state again in a cell of twice the area, without that search. A layer's band edges are calculated apart, in the same functional on a k-mesh, and lined up by the potential at its inner atoms. They are the bulk material's, and lack a thin layer's confinement, though a monolayer's are those of the lone sheet. A crystal's have r²SCAN's shift from spin–orbit coupling, which nothing else has, and a glass's lie in the tails of its bands. No energy has vibrations or temperature.", "known_errors": "Against 10 measured levels of dangling bonds at Si and SiC under SiO₂, HSE06 was 0.58 eV off on average (28% of the gap). That failed our check, as it did no better between like cases than predicting no change. On Si its +1/0 levels were on average 0.31 eV too low (28%), and its 0/−1 levels 0.13 eV too high (12%). On SiC those of a C adatom over a second-layer C, which may not be the measured centre, were 2.01 eV too high (62%). Against 46 measured levels of main-group defects in bulk crystals, placed in the middle of such stacks' channels, HSE06 gave a value for 43, and was 0.13 eV off on average (7% of the gap). That missed our marks, but beat predicting no change between like cases. Against 24 measured levels of transition metals placed likewise, HSE06 was 0.18 eV off on average (13% of the gap). That passed our check. Against 9 measured levels in insulators, which are less surely assigned, HSE06 gave a value for 7, and was 0.54 eV off on average (8% of the insulator's calculated gap), mostly too low. That missed our marks, but beat predicting no change between like cases. Against 36 measured valence offsets at insulators, HSE06 was 0.73 eV off on average (36% of their size), mostly too low. That missed our marks, but beat predicting no change between like cases. HSE06's isotropic hyperfine couplings were a median of 22% from 9 measured ones. That missed our marks, but beat predicting no change between like cases. This stack's HSE06 barrier for holes from Ge into amorphous GeO₂, as a mean over its interfaces, is 0.70 eV (17%) under the median of 3 laboratories' measurements, which span 0.9 eV. A 4×4 k-mesh moved r²SCAN's formation energies of seven defects by up to 0.03 eV (about 1%) in a stack on Si that is 12 Å wide, and a Si vacancy's by 0.18 eV (about 5%) in one of 11 Å. The search for forms had one round unless the method says two, and it can miss a lower one, above all in a glass. After one round, a harder search put some charge over 0.1 eV lower in r²SCAN in 18 of 70 random defects, by 0.55 eV on average (19% of those formation energies) and up to 1.3. After two, a third round did so in 8 of 50 others, by 0.47 eV on average (23% of those formation energies) and up to 1.0. A state with fewer than two unpaired electrons had our DFT code's light search for lower electronic states, and its standard one lowered none of 180 such states. In 139 defects, VASP's r²SCAN levels on the same structures differed by 0.02 eV on average (0.8% of the first layer's HSE06 gap).", "notes": ["Other charges were tried only in r²SCAN, which gave none that HSE06 took up. This cell can't show a shallow level.", "The defect may have further levels in its own layer's wider gap, since a charge whose orbital lies in the bands of Ge can't be kept on it here."], "conventions": "Edges, levels and orbitals count from each functional's own valence edge of Ge, where that layer comes nearest to the defect. A formation energy has the Fermi level there, and exchanges atoms with O₂ molecules. Atoms keep their numbers in the clean stack. The near atoms' places count from the defect's centre, with z across the layers. Each is at its periodic image nearest that, so a bond may cross the cell's edge. An IAO charge is an atom's charge in our DFT code's intrinsic atomic orbitals.", "the_site_in_the_clean_stack_in_HSE06": {"atoms": [{"atom": "O181", "bonds_angstrom": ["Ge 1.730", "Ge 1.735"], "bond_angles_degrees": [116.9], "iao_charge": -0.82}], "distances_between_its_neighbours_angstrom": [2.95]}, "band_edges_eV": {"HSE06": {"Ge": {"valence": 0.0, "conduction": 0.67}, "amorphous GeO₂": {"valence": -3.25, "conduction": 1.93}}, "HISS": {"Ge": {"valence": 0.0, "conduction": 0.93}, "amorphous GeO₂": {"valence": -3.72, "conduction": 2.56}}, "TASK": {"Ge": {"valence": 0.0, "conduction": 0.73}, "amorphous GeO₂": {"valence": -2.82, "conduction": 2.41}}, "r²SCAN": {"Ge": {"valence": 0.0, "conduction": 0.26}, "amorphous GeO₂": {"valence": -2.6, "conduction": 1.34}}, "G₀W₀ from HSE06, in the bulk crystal, on HSE06's scale, with no like correction to the defect's levels": {"known_error": "G₀W₀'s edges aren't shown to be better than the hybrids'.", "Ge": {"valence": -0.51, "conduction": 0.27}}}, "lowest held charges as the Fermi level rises through the gap of Ge": {"HSE06": ["0"], "HISS": ["0"], "TASK": ["0"], "r²SCAN": ["0"]}, "charge_states": [{"charge": "0", "formation_energy_eV": {"HSE06": 2.69, "HISS": 3.05, "r²SCAN": 2.77}, "in_HSE06": {"net_spin_moment_mu_B": 0, "atoms": [{"atom": "Ge117", "bonds_angstrom": {"O175": 1.732, "O168": 1.754, "O190": 1.76, "Ge121": 2.391}, "bond_angles_degrees": [105.4, 105.8, 105.9, 106.8, 108.9, 123.2], "iao_charge": 1.27, "iao_charge_in_the_clean_stack": 1.65}, {"atom": "Ge121", "bonds_angstrom": {"O182": 1.75, "O180": 1.759, "O150": 1.771, "Ge117": 2.391}, "bond_angles_degrees": [90.3, 106.1, 107.0, 108.8, 117.5, 123.3], "iao_charge": 1.25, "iao_charge_in_the_clean_stack": 1.65}], "distances_across_the_defect_angstrom": {"Ge117–Ge121": 2.39}, "new_bonds_angstrom": {"Ge117–Ge121": 2.39}, "largest_move_of_a_host_atom_angstrom": {"within 5 Å": 0.8, "beyond": 0.32}, "included_correction_for_periodic_images_eV": 0.0, "near_atoms_angstrom": {"Ge117": [-1.11, 0.11, -1.02], "Ge121": [0.28, 1.54, 0.31], "O175": [-1.19, -1.6, -0.79], "O180": [2.03, 1.57, 0.18], "O182": [-0.17, 1.78, 1.98], "O169": [1.94, -0.63, 1.74], "O190": [-0.59, 0.35, -2.68], "O168": [-2.72, 0.78, -0.89], "O150": [-0.33, 2.96, -0.57], "Ge114": [3.07, 0.34, 0.86], "O189": [0.41, -2.89, 2.12], "Ge112": [-2.32, -2.79, -0.18], "O133": [1.23, -3.48, -0.57], "O165": [-3.07, -1.91, 1.1], "O137": [1.7, -1.93, -2.81], "O171": [3.8, -0.37, -0.55], "Ge104": [1.78, -2.04, 2.76]}}, "change of HSE06's formation energy in a cell of twice the area, eV": 0.02}], "to_add_to_HSE06's_formation_energies_eV": {"with O from amorphous GeO₂ that is in equilibrium with the element Ge": -2.42}, "charges_tried_and_not_held": {"r²SCAN": {"+2": "a hole lay in the stack's own filled states, wholly or in part"}}, "agreement_of_the_functionals": {"formation_energies_of_one_sign": "1 of 1"}, "run_times": ["r²SCAN relaxation in our DFT code, 11 runs (201 to 202 atoms): 109 to 656 s each on 16 vCPUs (AMD EPYC, Intel Xeon, Intel Xeon 6975P-C).", "search of the defect's forms with the learned potential PET-MAD, 2 runs (201 atoms): 204 to 207 s each on 16 vCPUs (Intel Xeon).", "r²SCAN single point with a search for lower states in our DFT code, 2 runs (201 to 202 atoms): 102 to 110 s each on 32 vCPUs (AMD EPYC).", "r²SCAN rough single points on the proposed forms in our DFT code, 2 runs (201 atoms): 179 to 181 s each on 16 vCPUs (Intel Xeon).", "relaxations with a learned potential, and not DFT, 2 runs (201 atoms): 4 to 8 s each on one shared H100.", "HSE06 relaxation in our DFT code, 2 runs (201 to 202 atoms): 269 to 318 s each on 32 vCPUs (AMD EPYC, Intel Xeon).", "HSE06 single point with a search for lower states in our DFT code (202 atoms): 50 s on one H200.", "HSE06 single point with a search for lower states in our DFT code (201 atoms): 2,069 s on 32 vCPUs (Intel Xeon).", "HISS single point with a search for lower states in our DFT code (201 atoms): 60 s on one H100.", "HISS single point with a search for lower states in our DFT code (202 atoms): 68 s on one H200.", "TASK single point with a search for lower states in our DFT code (201 atoms): 13 s on one H100.", "TASK single point with a search for lower states in our DFT code (202 atoms): 105 s on 32 vCPUs (AMD EPYC).", "r²SCAN relaxation in our DFT code (202 atoms): 13 s on one H100.", "HSE06 relaxation in our DFT code (404 atoms): 1,584 s on 60 vCPUs (AMD EPYC).", "HSE06 relaxation in our DFT code (403 atoms): 60 s on one H100."]}